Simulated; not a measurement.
{"formula": "Ti3SeBr7", "space_group": "P3", "property": "Bader charges", "method": {"name": "r²SCAN+U+rVV10 (U = 1.4 eV on Ti), with Bader's analysis of the density", "program": "our DFT code", "known_error": "In our tests on over 100 crystals, our DFT code's and VASP's mean charges of an element differed by 0.01 e in the median, and by about 0.3 e at most, in perchlorates, where our DFT code's match a calculation with all the electrons."}, "notes": ["A Bader charge is not an oxidation state: in a salt it's usually smaller, and in an alloy it also counts how the atoms share the space.", "Our own script averages the atoms' charges, and gives any maximum of the density on a bond between two like atoms of a non-metal or metalloid to those atoms.", "The remaining notes are on the crystal's structure and ground state.", "In our tests on five chlorides and bromides, the gap in r²SCAN with a U was up to 1.5 eV too narrow.", "r²SCAN+U+rVV10 can choose the wrong magnetic order, or give one to a crystal that really has none.", "A U can give moments to a compound with one d electron that really has none, as it does the metal SrVO₃, and VO₂, whose ions really pair.", "With a U, an order of the d orbitals can distort a crystal far more than it really does."], "caution": "The crystal's structure or ground state is in some doubt; see the notes after the results.", "structure": {"cell": {"a": 7.439, "c": 6.203}, "sites": [["Ti", "3d", 0.1579, 0.3171, 0], ["Se", "1a", 0, 0, 0.2451], ["Br", "1b", "1/3", "2/3", 0.7515], ["Br", "3d", 0.0059, 0.4996, 0.2282], ["Br", "3d", 0.3277, 0.1712, 0.7515]], "relaxed_in": "r²SCAN+U+rVV10 (U = 1.4 eV on Ti)", "starting_structure": "a calculated one, made by putting other elements into a structure from the Materials Project or the Crystallography Open Database and relaxing it with the learned potential PET-OMat"}, "values": {"mean_charges_e": {"Ti": 1.75, "Se": -0.96, "Br": -0.61}, "mean_basin_volumes_Å3": {"Ti": 10.4, "Se": 32.3, "Br": 33.4}}, "ground_state": {"method": "r²SCAN+U+rVV10", "program": "our DFT code", "energy_above_hull_meV_per_atom": 10, "magnetic_order": "ferromagnetic", "kind_of_order_is_decided_in_this_method": false}, "notes_on_the_results": {"notes": ["The remaining notes are on the crystal's structure and ground state.", "The crystal's relaxation began in space group P3m1 with 11 atoms in the primitive cell, and didn't keep that symmetry.", "The magnetic order is undecided, since an order that lay near or below parallel spins in rougher runs has no final run on this structure."]}, "run_times": {"this_property": ["Our DFT code, r²SCAN+U+rVV10 single point with Bader charges (22 atoms, 108 k-points, spin-polarised): 9.4 min on 16 vCPUs (Intel Xeon)."]}}